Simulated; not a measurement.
{"formula": "Mo2IrB2", "space_group": "P4/mbm", "property": "optical response and colour of a metal", "method": {"name": "r²SCAN", "program": "dft", "known_error": "In our tests on 21 metals, its reflectance near 633 nm missed the measured one by 4 percentage points in the median, but by 19 to 28 in copper, TiN and AuAl₂, and in an earlier test by 38 in VN."}, "notes": ["The spectrum is that of independent particles, without local fields or spin–orbit coupling. The free electrons' damping isn't calculated, but taken as 0.1 eV. The transitions between bands are smeared by 0.1 eV, and their lifetimes, which would smooth peaks and dips, are left out.", "A reflectance is a flat surface's at normal incidence, and the colour is that of its mirror reflection in daylight. They and ε are means over polarisations. The film is free-standing and has that mean ε, and the sunlight is AM1.5G. The sphere is far smaller than the wavelength, and a value for a range is a mean over photon energy. The dip is the lowest clear local minimum from 390 to 750 nm, and its place is only rough.", "The lowest plasmon is taken as the first energy at which ε₁ rises through zero with an ε₂ under 2, or under 5 if that zero is sharp."], "caution": "The crystal's structure or ground state is in some doubt; see the notes after the results.", "values": {"unscreened_plasma_energy_of_free_electrons_eV": 3.72, "least_unscreened_plasma_energy_over_polarisations_eV": 2.64, "polarisation_of_plasmon_and_onset": "across c", "lowest_plasmon_eV": null, "interband_onset_eV": null, "reflectance_percent": {"450 nm": 57, "550 nm": 54, "633 nm": 54, "650 nm": 55}, "permittivity_at_633_nm": {"ε1": 9.5, "ε2": 28}, "dip_in_reflectance": {"wavelength_nm": 600, "reflectance_percent": 53}, "interband_ε2": {"0.5 eV": 29, "0.75 eV": 63, "1 eV": 44, "1.25 eV": 33, "1.5 eV": 28, "2 eV": 26, "3 eV": 26, "5 eV": 12}, "colour_CIELAB": {"L*": 79, "a*": 0, "b*": -2, "C*": 2}, "sunlight_absorbed_by_an_opaque_piece_percent": 42, "daylight_through_a_10_nm_film_percent": 15, "width_of_hyperbolic_range_eV": 0.0, "absorption_of_a_small_sphere_in_water_um2_per_um3": {"400 to 700 nm": 7.8, "700 to 1350 nm": 3.5}, "mean_interband_ε2_from_800_to_2500_nm": 42}, "structure": {"cell": {"a": 5.517, "c": 3.692}, "sites": [["Mo", "4g", 0.1686, 0.6686, 0], ["Ir", "2b", 0, 0, 0.5], ["B", "4h", 0.384, 0.884, 0.5]], "relaxed_in": "r²SCAN", "starting_structure": "a calculated one from the Alexandria database"}, "ground_state": {"method": "r²SCAN", "program": "dft", "energy_above_hull_meV_per_atom": 57, "magnetic_order": "none"}, "notes_on_the_results": {"notes": ["The free electrons' plasma energy is 3.72 eV (4.2 across c and 2.6 along c). The plasmon is given for light polarised across c, where the crystal conducts best. That polarisation's ε₁ first rises through zero at 0.43 eV, but with an ε₂ of 45 that is too damped to count as a plasmon. That polarisation has no plasmon up to 24 eV.", "Up to 8 eV, the mean ε₂ of the transitions between bands has local peaks of 63 at 0.8 eV and 9.6 at 7.3 eV. For light polarised across c, the ε₂ of the transitions between bands is already over 1 at 0.3 eV, the lowest energy that is looked at, so no onset is given.", "At 633 nm, by axis, ε is 8.1 + 33i across c and 12 + 18i along c. Depending on the polarisation, it reflects 58% across c and 47% along c, a contrast of 12 points by the unrounded values.", "The absorption of a small sphere of it in water has no strong, clear peak between 0.5 and 5 eV, but rises to 44 μm² per μm³ by 5 eV. The sphere's plasmon needs ε₁ near −3.5 and a small ε₂.", "From 2.85 eV to 3.83 eV, ε₁ is negative for one polarisation and positive for another, and that is the widest of several such stretches. But to count as hyperbolic it has to be larger in size than ε₂ in both, and no such range is 0.05 eV wide. Within that stretch it comes nearest at 3.20 eV, where ε is −3.2 + 24i across c and 9.5 + 20i along c.", "The remaining notes are on the crystal's structure and ground state.", "Another structure of this formula, a measured one (COD 1510720) in space group Pnnm, lies 13 meV per atom below the crystal."]}, "run_times": {"this_property": ["r²SCAN single point with independent-particle optics (10 atoms, 512 k-points, 121 bands, k·p interpolation between the k-points): 1.7 min on 4 vCPUs (Intel Xeon)."]}}